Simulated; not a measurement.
{"formula": "Ca2Ir4Ge3As", "space_group": "P-4m2", "property": "relaxed structure and formation energy", "method": {"name": "r²SCAN", "program": "our DFT code", "known_error": "On alloys and other crystals with few anions or none in our tests, it missed measured formation enthalpies by 0.05 eV per atom and volumes by 1.5% on average. Its competing phases and elements may have used any of our builds. Put on one zero, their energies agreed within 0.13 meV per atom in nine of ten, but about one magnetic run in fifty ended in another state."}, "notes": ["A learned potential took the relaxation's first steps, and DFT finished it. No distortion of lower symmetry was looked for, except any that an order of spins or orbitals brings, so the crystal may be unstable against one.", "The values with spin–orbit coupling rest on a further run, with no atom moved. All the others leave it out. In our tests on six compounds, our DFT code and VASP differed by 0.01 eV per atom on average in the coupling's effect on the formation energy.", "The hull is built from a list of measured and predicted phases of these elements, in the same method. Most of those were relaxed by a learned potential and then loosely by DFT, which in a few left the potential's cell as it was.", "In our tests the cohesive energies of 22 transition metals missed by 0.4 eV per atom on average, and a compound carries its elements' errors in proportion.", "The states at the Fermi level are averaged over about 0.1 eV.", "A label such as Ir1 counts that element's sites, in the structure's order.", "Our list of phases has no other structure of this formula, so none was compared."], "structure": {"cell": {"a": 4.253, "c": 9.962}, "sites": [["Ca", "2g", 0, 0.5, 0.2512], ["Ir", "1a", 0, 0, 0], ["Ir", "1b", 0.5, 0.5, 0], ["Ir", "2g", 0, 0.5, 0.6241], ["Ge", "1c", 0.5, 0.5, 0.5], ["Ge", "2g", 0, 0.5, 0.8704], ["As", "1d", 0, 0, 0.5]], "relaxed_in": "r²SCAN", "before_relaxation": {"source": "a calculated one from the Alexandria database", "space_group": "P-4m2", "cell": {"a": 4.279, "c": 10.109}, "sites": [["Ca", "2g", 0, 0.5, 0.2517], ["Ir", "1a", 0, 0, 0], ["Ir", "1b", 0.5, 0.5, 0], ["Ir", "2g", 0, 0.5, 0.6254], ["Ge", "1c", 0.5, 0.5, 0.5], ["Ge", "2g", 0, 0.5, 0.8699], ["As", "1d", 0, 0, 0.5]]}}, "values": {"formation_energy_eV_per_atom": -0.685, "energy_above_hull_meV_per_atom": 49, "cohesive_energy_eV_per_atom": 5.4, "band_gap_eV": 0.0, "states_at_fermi_level_per_eV_per_atom": 0.41, "unenhanced_sommerfeld_coefficient_mJ_per_K2_per_mol_of_atoms": 0.97, "density_g_per_cm3": 10.52, "volume_Å3_per_atom": 18.02, "magnetic_order": "none", "formation_energy_with_spin_orbit_eV_per_atom": -0.669, "band_gap_with_spin_orbit_eV": 0.0, "states_at_fermi_level_with_spin_orbit_per_eV_per_atom": 0.39, "dimensions_of_bonding": 3, "is_polar": false, "nearest_neighbours_Å": {"Ir–Ge": 2.45, "Ir–As": 2.46, "Ca–Ge": 3.24}, "neighbours": {"Ca": "6 Ge (4 at 3.24 and 2 at 3.27 Å), 8 Ir (4 at 3.25 and 4 at 3.28 Å) and 2 As at 3.27 Å [1 more Ge at 3.79 Å]", "Ir1 and Ir2": "4 Ge at 2.49 Å, 4 Ir at 3.01 Å and 4 Ca at 3.28 Å", "Ir3": "3 Ge (1 at 2.45 and 2 at 2.46 Å), 2 As at 2.46 Å and 4 Ca at 3.25 Å", "Ge1": "4 Ir at 2.46 Å, 4 As at 3.01 Å and 4 Ca at 3.27 Å", "Ge2": "5 Ir (1 at 2.45 and 4 at 2.49 Å) and 4 Ca at 3.24 Å [1 more Ca at 3.79 Å]", "As": "4 Ir at 2.46 Å, 4 Ge at 3.01 Å and 4 Ca at 3.27 Å"}, "shortest_distances_of_other_pairs_Å": {"Ge–Ge": 3.96}, "lowest_mixture_of_other_formulas": [{"formula": "CaIr2Ge2", "space_group": "I4/mmm", "share_of_atoms": 0.75, "formation_energy_eV_per_atom": -0.736, "structure_is_from": "the Materials Project"}, {"formula": "Ca4Ir8As7", "space_group": "P2_1/m", "share_of_atoms": 0.218, "formation_energy_eV_per_atom": -0.728, "structure_is_from": "the Materials Project"}, {"formula": "IrAs2", "space_group": "P2_1/c", "share_of_atoms": 0.025, "formation_energy_eV_per_atom": -0.555, "structure_is_from": "the Materials Project"}, {"formula": "Ca4As3", "space_group": "Pbam", "share_of_atoms": 0.007, "formation_energy_eV_per_atom": -1.372, "structure_is_from": "the Materials Project"}], "energy_above_that_mixture_meV_per_atom": 49}, "notes_on_the_results": {"notes": ["Through its 4 As, Ge1 shares edges with 4 Ge, and corners with 4 Ge (Ge–As–Ge 180°). That count leaves out Ca and Ir.", "The formation energy is relative to fcc Ca, fcc Ir, diamond Ge and black As (not its usual form).", "No lower state came from starting with parallel or opposed spins."]}, "run_times": {"relaxation_and_ground_state": ["The learned potential PET-MAD, first guess at the structure, which DFT may not use (10 atoms): 15 s on 4 vCPUs (AMD EPYC).", "Our DFT code, r²SCAN single point, 8 runs (10 atoms): from 13 s (196 k-points, light settings) to 30 s (196 k-points, spin-polarised, light settings) on 4 vCPUs (AMD EPYC), summing to 2.8 min.", "Our DFT code, r²SCAN single point, 4 runs (20 atoms, spin-polarised, light settings): from 17 s (98 k-points) to 35 s (108 k-points) on 16 vCPUs (AMD EPYC), summing to 1.7 min.", "Our DFT code, r²SCAN relaxation (10 atoms, 200 k-points, 5 steps): 29 s on 4 vCPUs (AMD EPYC).", "Our DFT code, r²SCAN relaxation (10 atoms, 486 k-points, 5 steps): 19 s on 16 vCPUs (AMD EPYC).", "Our DFT code, r²SCAN single point with band energies (10 atoms, 256 k-points, bands at 126 k-points): 15 s on 16 vCPUs (AMD EPYC).", "Our DFT code, r²SCAN single point with density of states (10 atoms, 147 k-points, 1,176-point k-mesh for the density of states): 34 s on 4 vCPUs (AMD EPYC).", "Our DFT code, r²SCAN+SOC single point with density of states (10 atoms, 147 k-points, 1,176-point k-mesh for the density of states): 48 s on 16 vCPUs (AMD EPYC).", "Together these used 65 vCPU-minutes."]}}